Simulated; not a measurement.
{"formula": "LiVO2", "space_group": "R-3m", "property": "the elastic constants, and the bulk, shear and Young's moduli, in a hybrid", "method": {"name": "small strains in a hybrid, starting from the crystal as relaxed in r²SCANh", "program": "dft", "run_in": "r²SCANh", "as_run": ["The DFT code strained the relaxed crystal in r²SCANh. Its stresses aren't corrected for its coarse k-mesh, since we make no such correction for a magnetic insulator."], "in_general": "The crystal is strained slightly along each independent direction, in the hybrid that relaxed it and its own magnetic order. Each cell's atoms are relaxed on a coarse k-mesh, and r²SCAN's change of stress on a fine one corrects for that, except in a magnetic or correlated insulator, or where a strain nearly closes r²SCAN's gap. The moduli are Hill's means at 0 K. The DFT code relaxes the crystal and each strained cell's atoms, and gives the stresses. Our own scripts combine them and fit the constants."}, "notes": ["The DFT code strained the relaxed crystal in r²SCANh. Its stresses aren't corrected for its coarse k-mesh, since we make no such correction for a magnetic insulator."], "values": {"bulk_modulus_in_GPa": 134, "shear_modulus_in_GPa": 85, "Young's_modulus_in_GPa": 210}, "structure": {"cell": {"a": 2.91, "c": 14.484}, "sites": [["Li", "3a", 0, 0, 0], ["V", "3b", 0, 0, 0.5], ["O", "6c", 0, 0, 0.2436]], "relaxed_in": "r²SCANh", "starting_structure": "a calculated one from the Materials Project"}, "notes_on_the_results": {"notes": ["Elastic constants in GPa (atoms relaxed under strains of about 1%, x along a and y in the plane of a and b, averaged over magnetic domains): C₁₁ = 307, C₁₂ = 81.1, C₁₃ = 52.5, C₃₃ = 235, C₄₄ = 59.6, C₁₄ = −16.6.", "A polycrystal, by Hill's mean: bulk modulus 134 GPa, shear modulus 85.0 GPa, Young's modulus 210 GPa, Poisson's ratio 0.24."]}, "run_times": {"this_calculation": ["r²SCANh relaxation in a fixed cell for the elastic constants, 9 runs (8 atoms, 128 k-points, spin-polarised): from 16 s to 57 s (both of those: 4 steps) on 16 vCPUs, summing to 4.0 min."]}}